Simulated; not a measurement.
{"formula": "Ce2NiS4", "space_group": "P2_1/m", "property": "plasma frequency and Fermi velocity", "method": {"name": "r²SCAN", "program": "The DFT code and BoltzTraP2 26.3.1", "known_error": "In our tests on 28 metals, its plasma frequencies missed the measured ones by 13% in the median and were mostly too high, most of all in the magnets Fe and FeSn, at 1.7 and 2.6 times the measured."}, "notes": ["BoltzTraP2 interpolated the bands from 534 irreducible k-points. The sums over the Fermi surface are at 300 K, without spin–orbit coupling. The plasma frequency is Drude's, unscreened. All electrons are taken to have one mean free path λ, which isn't calculated. Correlations that make electrons heavier are left out.", "These are the figures of the magnetic order that is given, and can change much with that order.", "Where Ce's 4f states lie at the Fermi level, their correlation can make the real velocity and plasma frequency far lower.", "The remaining notes are on the crystal's structure and ground state.", "r²SCAN leaves the 4f electron of trivalent Ce at the Fermi level, which can make an insulator a metal. A partly filled 4f shell has several states in r²SCAN, and a calculation can end in one that is up to 0.1 eV per atom above the lowest.", "Without a U, r²SCAN can turn an insulating sulfide or selenide with moments into a metal, as r²SCAN did GaV₄S₈ in our tests, though most such metals had no gap in HSE06 either.", "r²SCAN can give a metal moments that are too large, or that the real one lacks, and can choose the wrong order."], "caution": "Some of these results are doubtful; see the notes after them.", "values": {"plasma_frequency_eV": 1.88, "rms_fermi_velocity_1e5_m_per_s": 1.93, "resistivity_times_mean_free_path_1e-16_ohm_m2": 54.4, "lowest_plasma_frequency_eV": 0.24, "highest_plasma_frequency_eV": 3.24, "resistivity_times_mean_free_path_along_best_axis_1e-16_ohm_m2": 20.2, "resistivity_times_mean_free_path_along_worst_axis_1e-16_ohm_m2": 428, "spin_polarisation_of_current_percent": -72}, "structure": {"cell": {"a": 6.586, "b": 5.767, "c": 7.991, "beta": 107.23}, "sites": [["Ce", "2e", 0.2293, 0.25, 0.4315], ["Ce", "2e", 0.2477, 0.25, 0.9387], ["Ni", "2e", 0.7431, 0.25, 0.8157], ["S", "2e", 0.9198, 0.25, 0.0974], ["S", "2e", 0.9274, 0.25, 0.6184], ["S", "4f", 0.4928, 0.5068, 0.7438]], "relaxed_in": "r²SCAN", "starting_structure": "a calculated one from the Alexandria database"}, "ground_state": {"method": "r²SCAN", "program": "dft", "energy_above_hull_meV_per_atom": 62, "magnetic_order": "ferrimagnetic", "kind_of_order_is_decided_in_this_method": false}, "notes_on_the_results": {"notes": ["The plasma frequency is 3.24 eV along b, 0.30 at 10° from [10−1] and 0.24 along [101], with a root mean square of 1.88.", "The resistivity times λ is 20.2 × 10⁻¹⁶ Ω m² along b, 307 at 17° from [10−1] and 428 at 5° from [101], with a harmonic mean of 54.4.", "The mean plasma frequency is 0.70 eV for the majority spin and 1.75 eV for the minority spin, which add in squares. In these sums the two spins have 0.69 and 0.07 states per eV and atom, with root-mean-square velocities of 0.75 and 6.02 × 10⁵ m/s. With one relaxation time, the current's spin polarisation is 72%, in favour of the minority spin.", "Its free electrons move almost only along one direction. Such a metal often opens a gap by a Peierls distortion, which needs a larger cell or less symmetry than the relaxation allows.", "The remaining notes are on the crystal's structure and ground state.", "The magnetic order is undecided, since the lowest states are too close to rank with confidence."]}, "run_times": {"this_property": ["r²SCAN single point with band energies, 11 runs (14 atoms, 336 k-points, spin-polarised): from 6.8 min (bands at 77 k-points) to 22 min (bands at 534 k-points) on 16 vCPUs, summing to 2.2 h.", "BoltzTraP2, band interpolation and Boltzmann transport, 3 runs (14 atoms): from 5 s (13 bands, 220 irreducible k-points) to 6 s (14 bands, 534 irreducible k-points) on 4 vCPUs (Intel Xeon), summing to 17 s.", "Together these used 34 vCPU-hours."]}}